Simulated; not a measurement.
{"formula": "Li3CuS2", "space_group": "Ibam", "property": "Bader charges", "method": {"name": "r²SCAN, with Bader's analysis of the density", "program": "our DFT code", "known_error": "In our tests on over 100 crystals, our DFT code's and VASP's mean charges of an element differed by 0.01 e in the median, and by about 0.3 e at most, in perchlorates, where our DFT code's match a calculation with all the electrons."}, "notes": ["A Bader charge is not an oxidation state: in a salt it's usually smaller, and in an alloy it also counts how the atoms share the space.", "Our own script averages the atoms' charges, and gives any maximum of the density on a bond between two like atoms of a non-metal or metalloid to those atoms.", "The remaining notes are on the crystal's structure and ground state.", "r²SCAN puts Cu's and Ag's filled d levels too high, so such a compound's gap is typically 0.6 to 1.1 eV too narrow, and can close."], "structure": {"cell": {"a": 5.692, "b": 11.235, "c": 6.008}, "sites": [["Li", "4a", 0, 0, 0.25], ["Li", "8g", 0, 0.2642, 0.25], ["Cu", "4d", 0.5, 0, 0], ["S", "8j", 0.2283, 0.1331, 0]], "relaxed_in": "r²SCAN", "starting_structure": "a calculated one from the Materials Project"}, "values": {"mean_charges_e": {"Li": 0.88, "Cu": 0.32, "S": -1.49}, "mean_basin_volumes_Å3": {"Li": 3.6, "Cu": 18.2, "S": 33.6}}, "ground_state": {"method": "r²SCAN", "program": "our DFT code", "energy_above_hull_meV_per_atom": 7, "magnetic_order": "none"}, "run_times": {"this_property": ["Our DFT code, r²SCAN single point with Bader charges (12 atoms, 200 k-points): 10 s on 4 vCPUs (Intel Xeon)."]}}